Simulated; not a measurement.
{"formula": "SrCaGa4O8", "space_group": "Imm2", "property": "Bader charges", "method": {"name": "r²SCAN, with Bader's analysis of the density", "program": "our DFT code", "known_error": "In our tests on over 100 crystals, our DFT code's and VASP's mean charges of an element differed by 0.01 e in the median, and by about 0.3 e at most, in perchlorates, where our DFT code's match a calculation with all the electrons."}, "notes": ["A Bader charge is not an oxidation state: in a salt it's usually smaller, and in an alloy it also counts how the atoms share the space.", "Our own script averages the atoms' charges, and gives any maximum of the density on a bond between two like atoms of a non-metal or metalloid to those atoms.", "The remaining notes are on the crystal's structure and ground state.", "The gap in r²SCAN is typically 20 to 30% too narrow, by our tests."], "values": {"mean_charges_e": {"Sr": 1.64, "Ca": 1.69, "Ga": 1.9, "O": -1.37}, "mean_basin_volumes_Å3": {"Sr": 16.3, "Ca": 14.6, "Ga": 9.0, "O": 15.9}}, "structure": {"cell": {"a": 8.135, "b": 9.25, "c": 5.165}, "sites": [["Sr", "2a", 0, 0, 0], ["Ca", "2b", 0, 0.5, 0.4886], ["Ga", "8e", 0.2153, 0.1641, 0.4809], ["O", "4c", 0.3141, 0, 0.3429], ["O", "4d", 0, 0.1611, 0.3859], ["O", "8e", 0.231, 0.16, 0.8367]], "relaxed_in": "r²SCAN", "starting_structure": "a calculated one from the Open Quantum Materials Database"}, "ground_state": {"method": "r²SCAN", "program": "our DFT code", "energy_above_hull_meV_per_atom": 64, "magnetic_order": "none"}, "run_times": {"this_property": ["Our DFT code, r²SCAN single point with Bader charges (14 atoms, 192 k-points): 22 s on 4 vCPUs (AMD EPYC)."]}}